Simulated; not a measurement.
{"formula": "ThTe3", "space_group": "Cmcm", "property": "one free layer's structure and bands, and the energy to peel it off the crystal", "method": {"name": "r²SCAN+rVV10, with HSE06 for the gap that is marked so", "program": "dft", "known_error": "In our tests its exfoliation energies lay within the wide scatter of measurements for three crystals and 35% under the one measurement for a fourth, the gaps of 11 monolayers were on average a fifth narrower than tunnelling spectra give on a substrate (which itself narrows them), and the ionisation energies of three dichalcogenides were within 0.15 eV of the usual values on a substrate, so that with the narrow gaps their affinities came out 0.4 to 0.6 eV too large, while wide-gap BN's ionisation energy was 1.5 eV too small. Those tests were all without HSE06."}, "notes": ["X lies along the layer's a, and Y along its b.", "The layer's other figures leave out spin–orbit coupling.", "The shortest contact between the crystal's layers is Te–Te.", "The layer was relaxed with about 14 Å of vacuum between its images, keeping its symmetry, and wasn't tested for distortions or unstable vibrations. Its cell is converged to about 0.3% by its stress, with any steps made between relaxations in fixed cells.", "The space group and the ground state are the bulk crystal's, as are the sizes of the errors in the later notes, though their warnings about the method hold for the layer too."], "caution": "Some of these results are doubtful; see the notes after them.", "values": {"exfoliation_energy_meV_per_Å2": 15.6, "exfoliation_energy_meV_per_atom": 54, "exfoliation_energy_from_a_better_stacking_meV_per_Å2": 18.1, "layer_band_gap_eV": 1.02, "layer_gap_is_direct": false, "layer_least_direct_gap_eV": 1.16, "layer_valence_top_at": "a point 0.3 of the way from Γ to Y", "layer_conduction_bottom_at": "Y", "layer_band_gap_hse06_eV": 1.33, "layer_band_gap_with_spin_orbit_eV": 0.85, "layer_ionisation_energy_eV": 5.83, "layer_electron_affinity_eV": 4.82, "layer_magnetic_order": "none", "layer_thickness_between_outermost_nuclei_Å": 7.04, "layer_strain_when_freed_percent": {"least": -0.1, "greatest": 0.2}, "layer_spacing_in_the_crystal_Å": 10.63, "shortest_contact_between_layers_Å": 4.23}, "structure": {"free_layer": {"layer_group_in_its_standard_setting": "pmmn", "cell": {"a": 4.408, "b": 6.237, "gamma": 90.0}, "columns": ["element", "x", "y", "height_Å"], "atoms": [["Th", 0.25, 0.75, -1.655], ["Th", 0.75, 0.25, 1.655], ["Te", 0.75, 0.5288, -3.522], ["Te", 0.75, 0.9712, -3.522], ["Te", 0.25, 0.25, -0.66], ["Te", 0.75, 0.75, 0.66], ["Te", 0.25, 0.0288, 3.522], ["Te", 0.25, 0.4712, 3.522]], "relaxed_in": "r²SCAN+rVV10"}, "bulk_crystal": {"cell": {"a": 6.223, "b": 21.255, "c": 4.411}, "sites": [["Th", "4c", 0, 0.1723, 0.25], ["Te", "4c", 0, 0.7187, 0.25], ["Te", "8g", 0.2221, 0.9152, 0.25]], "relaxed_in": "r²SCAN+rVV10", "starting_structure": "a calculated one from the Alexandria database"}}, "ground_state": {"method": "r²SCAN+rVV10", "program": "dft", "energy_above_hull_meV_per_atom": 9, "magnetic_order": "none"}, "notes_on_the_results": {"notes": ["By an estimate from runs of rigid layers, the crystal would gain 2.5 meV/Å² by sliding its layers to another stacking.", "Where the edges lie is less sure than the gap, since other valleys may come close.", "In HSE06, by the DFT code, at the same positions and without spin–orbit coupling, the layer's gap is 1.33 eV, indirect by 0.18 eV. The crystal's gap in HSE06 is 0.76 eV.", "In the DFT code's r²SCAN+rVV10, the layer's gap is 0.85 eV with spin–orbit coupling and 1.01 eV without.", "The remaining notes are on the crystal's structure and ground state.", "The crystal lies 9 meV per atom above another structure of this formula, one from the Materials Project in space group P2_1/m.", "In r²SCAN+rVV10, a gap as narrow as this crystal's is often half the real one, or less."]}, "run_times": {"this_property": ["r²SCAN+rVV10 single point, 16 runs (8 atoms): from 14 s (20 k-points, cell with vacuum) to 55 s (140 k-points) on 4 vCPUs (Intel Xeon), summing to 9.3 min.", "r²SCAN+rVV10 single point, 9 runs (8 atoms, 140 k-points): 6 to 23 s each on 16 vCPUs, summing to 2.0 min.", "r²SCAN+rVV10 relaxation in a fixed cell, 4 runs (8 atoms, 35 k-points, cell with vacuum): from 5 s (4 steps) to 12 s (5 steps) on 16 vCPUs, summing to 38 s.", "r²SCAN+rVV10 single point with band energies, 2 runs (8 atoms, bands at 53 k-points): 9 s (20 k-points, cell with vacuum) and 9 s (18 k-points) on 16 vCPUs (Intel Xeon).", "r²SCAN+rVV10 single point with band energies, 10 runs (8 atoms): from 19 s (18 k-points, bands at 12 k-points) to 34 s (20 k-points, bands at 22 k-points, cell with vacuum) on 4 vCPUs (Intel Xeon), summing to 4.5 min.", "HSE06 single point with band energies (8 atoms, 30 k-points, bands at 3 k-points): 98 s on 32 vCPUs (Intel Xeon).", "HSE06 single point with band energies (8 atoms, 60 k-points, bands at 1 k-point): 17 s on 16 vCPUs (Intel Xeon).", "r²SCAN+rVV10+SOC single point with band energies, 2 runs (8 atoms, 18 k-points, cell with vacuum): 32 s (with a search for the band edges over many further k-points) and 45 s (bands at 18 k-points) on 16 vCPUs (Intel Xeon).", "Together these used 3.0 vCPU-hours."]}}